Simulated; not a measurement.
{"material": "amorphous SiO₂/largely crystalline HfO₂ with an oxide layer of 75% Tb and 25% Y", "family": "dipole layers between amorphous silica and largely crystalline hafnia", "design": {"dopant": "Tb", "codopant": "Y", "share": 25}, "added_cations_1e14_per_cm2": {"Tb": 5.44, "Y": 1.81}, "method": "Learned potentials made this structure. NEP89 quenched the two films, and PET-MAD relaxed them, and then, with every mass set to 25 u, melted the middle of the stack at 5000 K, held it at 3200 K for 4.5 ps, cooled it to 1400 K in 9 ps and then to 100 K, and relaxed it. r²SCAN in our DFT code at 500 eV (PAW, Γ point, dipole correction) then relaxed it for up to 12 steps, towards 0.12 eV/Å. Atoms tagged 0 stayed where the potentials put them, and those tagged 2 moved as one body. The undoped stacks' and crystalline oxides' values were calculated beforehand in our DFT code, with the same PAW files. A threshold shift is the vacuum step of a blank, which is the same stack with a layer of HfO₂, less this stack's. The learned potential is poor for open 4f shells, so it melted Y in place of Tb, and only the DFT relaxation tells the two apart. There Tb is trivalent, with its 4f electrons held in the core, so their levels are left out of the gap.", "check_against_measurements": "This method missed its check: for six elements, differences between mean shifts were 0.32 V off, where 0.25 was allowed and predicting no change gives 0.44. That supports a large change's direction, and not its size. The other quantities are unchecked. No measured shift was compared for Tb. Measured with Y alone, in other stacks: −0.14 V for 0.1 nm of its oxide, and −0.22 V for 0.7 nm (Zheng et al., IEEE Transactions on Electron Devices, 2022).", "limits": "There is no silicon channel, gate metal or fixed charge, and the layer was put at the interface by hand. The potentials have no explicit long-range electrostatics. PET-MAD's energies favour large dipoles more than r²SCAN's do, so it probably exaggerates differences between layers. The slab's free faces can set its gap. The melt's height is fixed by an assumed volume for each oxide, which the added thickness mostly repeats.", "note": "This is one small glass. Its step scatters from glass to glass by 0.6 to 1.2 V, depending on the layer, so only the mean of many is a prediction. A state's shares are as our DFT code divides it among the atoms, and another division would give other shares.", "caution": "Some of these results are doubtful; see the notes after them.", "zero_of_the_shifts": "The blank only adds HfO₂ to HfO₂, which should shift nothing, yet its vacuum step lies 0.26 ± 0.05 V from that of the stack with no layer, for an unknown cause. So the zero of these shifts is unsure by about that much, and those from the blank were mostly more negative than the measured ones.", "threshold_shift_of_all_cells_V": {"mean": -0.45, "standard_error": 0.07, "cells": 126, "mean_from_the_stack_with_no_layer": -0.193}, "r2SCAN": {"vacuum_step_hafnia_less_silica_eV": -0.826, "slab_gap_eV": 4.278, "highest_filled_state_shares": {"O": 0.95, "Si": 0.03, "Hf": 0.0, "Tb": 0.01, "Y": 0.0}, "lowest_empty_state_shares": {"O": 0.42, "Si": 0.01, "Hf": 0.55, "Tb": 0.01, "Y": 0.01}, "threshold_shift_V": -0.058, "largest_force_left_eV_per_angstrom": 0.06, "dopants": {"Tb": {"effective_coordination_number": 5.13, "oxygen_bond_angstrom": 2.278, "share_of_its_oxygens_on_Si": 0.36, "share_of_its_oxygens_on_Hf": 0.68}, "Y": {"effective_coordination_number": 4.71, "oxygen_bond_angstrom": 2.224, "share_of_its_oxygens_on_Si": 0.33, "share_of_its_oxygens_on_Hf": 0.44}}, "Si_O_Si_bridges": 41, "oxygens_on_one_Si": 13, "O_O_bonds": 0}, "structure_from_the_learned_potentials": {"cell_angstrom": [10.5, 10.5, 29.0], "elements": "O Si O O O O Si O O O Si O O Si O O Si Si Si O O Si O O O Si Si O Si O O O Si O O Si Si O O Si O Si O Si O O O O Si Si O O Si O O Si O O Si O O O O O O O Si O O O Si O O O Hf O O O O O Hf O O Hf O O Hf O O O Hf O O O Hf O O O Hf O Hf O O O O O O O O O O O Hf O O Hf Hf Hf O O Hf O O Hf Hf Hf Hf Hf Hf Hf O O O Hf Hf Hf O O O O O O Hf O Tb O O O Tb O O O Y Tb O Tb Y O O O Tb O O Tb", "tags": "01001000101100110111010010110011010010011000100000010010000101110110111111221222111211221221211221211122211212222211212222212122211111112111121211111111111111111111", "positions_angstrom": [[7.891, 5.193, 6.194], [0.272, 0.345, 11.835], [6.822, 0.282, 7.923], [1.609, 0.13, 7.874], [1.998, 3.447, 11.19], [0.536, 1.276, 5.752], [8.693, 3.921, 6.858], [8.406, 7.182, 7.895], [3.782, 9.33, 11.968], [0.491, 7.145, 7.787], [8.784, 4.744, 9.951], [7.893, 1.845, 9.671], [2.058, 3.404, 5.244], [9.74, 7.282, 8.833], [9.668, 6.138, 9.986], [7.274, 9.074, 9.724], [4.563, 2.6, 8.132], [2.498, 8.632, 11.226], [8.429, 2.495, 15.026], [7.264, 4.967, 10.488], [5.439, 8.671, 7.627], [0.487, 3.438, 11.772], [3.94, 5.146, 5.105], [1.858, 6.798, 5.514], [2.793, 5.244, 9.58], [4.308, 0.776, 5.803], [5.74, 5.518, 10.829], [1.375, 9.827, 11.096], [6.03, 9.64, 8.777], [7.02, 7.79, 5.721], [6.561, 5.78, 16.277], [6.424, 9.783, 12.13], [7.302, 1.797, 8.189], [9.821, 8.712, 9.544], [4.41, 7.724, 5.359], [0.564, 7.515, 6.191], [8.641, 9.12, 10.604], [9.622, 7.086, 5.563], [4.414, 2.258, 5.055], [3.278, 3.909, 10.363], [0.29, 1.934, 12.41], [1.221, 1.483, 8.676], [6.127, 2.892, 8.23], [3.434, 6.524, 5.841], [9.423, 3.743, 14.582], [3.928, 3.719, 7.178], [5.436, 10.142, 5.446], [4.317, 1.161, 7.395], [8.194, 6.815, 6.314], [3.628, 3.622, 5.589], [8.135, 2.38, 6.905], [2.015, 7.46, 12.246], [0.884, 2.815, 6.173], [3.536, 6.479, 7.451], [0.506, 1.463, 10.02], [1.424, 10.497, 6.252], [8.848, 4.271, 8.418], [2.868, 0.084, 5.516], [5.616, 8.594, 6.01], [9.638, 3.78, 10.926], [0.703, 9.109, 5.933], [5.135, 6.386, 9.572], [4.704, 4.256, 11.058], [4.908, 10.068, 9.818], [10.112, 3.799, 6.084], [3.586, 2.594, 9.424], [3.582, 6.578, 9.073], [1.507, 2.741, 7.689], [5.702, 6.365, 12.176], [9.192, 0.026, 11.307], [5.004, 10.292, 11.466], [2.905, 7.901, 9.787], [8.606, 6.863, 14.211], [1.209, 6.507, 18.098], [10.065, 0.637, 22.416], [8.318, 10.021, 22.129], [7.585, 3.279, 16.222], [6.566, 9.699, 23.941], [8.316, 7.298, 21.937], [8.313, 2.048, 21.929], [0.566, 0.315, 15.206], [3.299, 7.128, 16.397], [4.465, 3.347, 17.132], [4.814, 8.552, 23.518], [4.874, 5.818, 18.217], [10.274, 9.302, 16.608], [1.314, 8.554, 23.522], [1.314, 4.775, 22.131], [10.135, 0.771, 20.283], [4.814, 10.022, 22.126], [8.314, 3.299, 23.515], [6.619, 0.675, 20.295], [8.315, 4.773, 22.129], [8.778, 5.774, 18.077], [8.363, 7.002, 19.614], [3.066, 2.006, 23.885], [3.069, 7.258, 23.894], [2.263, 9.794, 16.036], [6.565, 5.886, 22.42], [2.887, 0.916, 20.085], [1.462, 8.025, 16.563], [8.301, 0.504, 18.337], [4.812, 4.774, 22.13], [6.561, 7.258, 23.889], [6.564, 2.007, 23.883], [2.95, 6.415, 20.279], [0.389, 4.536, 16.574], [4.811, 7.299, 21.934], [10.2, 6.019, 20.26], [4.812, 2.048, 21.929], [10.061, 2.005, 23.888], [1.314, 10.023, 22.128], [3.064, 0.637, 22.414], [1.311, 7.301, 21.939], [9.821, 8.483, 19.603], [6.482, 10.002, 18.681], [8.316, 8.551, 23.52], [1.019, 3.822, 14.784], [3.063, 9.7, 23.942], [1.311, 2.05, 21.932], [4.813, 3.299, 23.515], [10.066, 9.698, 23.945], [10.062, 7.256, 23.897], [1.208, 7.505, 19.858], [10.064, 5.889, 22.423], [0.031, 4.767, 18.539], [1.313, 3.301, 23.517], [6.566, 0.636, 22.414], [3.063, 5.889, 22.422], [10.152, 10.151, 18.442], [1.066, 1.055, 18.031], [1.847, 3.835, 18.926], [4.697, 8.773, 19.103], [8.186, 2.009, 19.808], [4.81, 6.977, 19.842], [1.299, 2.082, 19.791], [6.564, 4.447, 23.943], [6.632, 6.211, 20.323], [5.316, 10.346, 17.212], [1.054, 7.214, 14.806], [9.364, 1.29, 15.578], [10.064, 4.446, 23.945], [6.166, 4.126, 17.462], [3.062, 4.447, 23.945], [3.016, 4.907, 17.243], [6.991, 3.331, 19.085], [5.098, 1.365, 11.686], [0.294, 10.12, 13.359], [10.366, 7.041, 12.942], [2.737, 4.84, 14.972], [0.606, 4.65, 12.887], [7.58, 2.097, 13.743], [6.863, 7.834, 13.169], [7.269, 1.494, 11.761], [8.683, 8.037, 11.797], [3.296, 6.793, 14.084], [5.436, 7.599, 16.662], [9.853, 3.162, 19.471], [1.696, 9.009, 18.632], [7.237, 8.174, 18.395], [3.214, 0.049, 18.01], [1.574, 2.0, 15.062], [5.199, 7.794, 14.577], [8.625, 5.435, 15.798]]}, "structure_after_r2SCAN": {"cell_angstrom": [10.5, 10.5, 29.0], "elements": "O Si O O O O Si O O O Si O O Si O O Si Si Si O O Si O O O Si Si O Si O O O Si O O Si Si O O Si O Si O Si O O O O Si Si O O Si O O Si O O Si O O O O O O O Si O O O Si O O O Hf O O O O O Hf O O Hf O O Hf O O O Hf O O O Hf O O O Hf O Hf O O O O O O O O O O O Hf O O Hf Hf Hf O O Hf O O Hf Hf Hf Hf Hf Hf Hf O O O Hf Hf Hf O O O O O O Hf O Tb O O O Tb O O O Y Tb O Tb Y O O O Tb O O Tb", "tags": "01001000101100110111010010110011010010011000100000010010000101110110111111221222111211221221211221211122211212222211212222212122211111112111121211111111111111111111", "positions_angstrom": [[7.891, 5.193, 6.194], [0.227, 0.307, 11.913], [6.822, 0.282, 7.923], [1.609, 0.13, 7.874], [2.017, 3.453, 11.243], [0.536, 1.276, 5.752], [8.693, 3.921, 6.858], [8.406, 7.182, 7.895], [3.739, 9.296, 11.948], [0.491, 7.145, 7.787], [8.784, 4.734, 9.946], [7.89, 1.852, 9.669], [2.058, 3.404, 5.244], [9.74, 7.282, 8.833], [9.665, 6.135, 9.988], [7.267, 9.08, 9.725], [4.563, 2.6, 8.132], [2.442, 8.601, 11.238], [8.294, 2.424, 15.073], [7.262, 4.955, 10.473], [5.439, 8.671, 7.627], [0.482, 3.408, 11.766], [3.94, 5.146, 5.105], [1.858, 6.798, 5.514], [2.782, 5.219, 9.576], [4.308, 0.776, 5.803], [5.741, 5.518, 10.812], [1.323, 9.81, 11.15], [6.03, 9.64, 8.777], [7.02, 7.79, 5.721], [6.388, 5.736, 16.263], [6.364, 9.784, 12.12], [7.302, 1.797, 8.189], [9.808, 8.704, 9.56], [4.41, 7.724, 5.359], [0.564, 7.515, 6.191], [8.622, 9.112, 10.617], [9.622, 7.086, 5.563], [4.414, 2.258, 5.055], [3.279, 3.895, 10.372], [0.276, 1.914, 12.411], [1.221, 1.483, 8.676], [6.127, 2.892, 8.23], [3.434, 6.524, 5.841], [9.27, 3.667, 14.565], [3.928, 3.719, 7.178], [5.436, 10.142, 5.446], [4.317, 1.161, 7.395], [8.194, 6.815, 6.314], [3.628, 3.622, 5.589], [8.135, 2.38, 6.905], [1.945, 7.432, 12.249], [0.884, 2.815, 6.173], [3.536, 6.479, 7.451], [0.51, 1.494, 10.016], [1.424, 10.497, 6.252], [8.848, 4.271, 8.418], [2.868, 0.084, 5.516], [5.616, 8.594, 6.01], [9.645, 3.772, 10.914], [0.703, 9.109, 5.933], [5.117, 6.376, 9.559], [4.71, 4.255, 11.051], [4.891, 10.056, 9.805], [10.112, 3.799, 6.084], [3.586, 2.588, 9.426], [3.559, 6.563, 9.073], [1.507, 2.741, 7.689], [5.722, 6.37, 12.148], [9.168, 0.014, 11.328], [4.944, 10.277, 11.452], [2.858, 7.87, 9.798], [8.495, 6.824, 14.196], [0.998, 6.464, 18.099], [9.862, 0.608, 22.426], [8.114, 9.992, 22.139], [7.436, 3.237, 16.235], [6.362, 9.67, 23.95], [8.113, 7.269, 21.947], [8.11, 2.019, 21.939], [0.458, 0.289, 15.296], [3.145, 7.096, 16.431], [4.326, 3.293, 17.186], [4.611, 8.523, 23.528], [4.73, 5.786, 18.23], [10.118, 9.242, 16.636], [1.111, 8.525, 23.531], [1.11, 4.746, 22.141], [9.944, 0.719, 20.29], [4.611, 9.993, 22.136], [8.111, 3.27, 23.525], [6.432, 0.62, 20.297], [8.112, 4.744, 22.139], [8.571, 5.704, 18.088], [8.169, 6.942, 19.618], [2.862, 1.978, 23.895], [2.866, 7.229, 23.904], [2.115, 9.741, 16.091], [6.361, 5.858, 22.43], [2.686, 0.875, 20.122], [1.298, 7.966, 16.588], [8.132, 0.463, 18.344], [4.609, 4.745, 22.14], [6.358, 7.23, 23.898], [6.36, 1.978, 23.893], [2.757, 6.372, 20.268], [0.204, 4.472, 16.586], [4.608, 7.27, 21.944], [10.003, 5.962, 20.265], [4.609, 2.019, 21.939], [9.858, 1.976, 23.898], [1.111, 9.994, 22.138], [2.861, 0.608, 22.424], [1.108, 7.272, 21.949], [9.628, 8.423, 19.608], [6.333, 9.955, 18.675], [8.113, 8.522, 23.53], [0.865, 3.758, 14.816], [2.86, 9.671, 23.951], [1.108, 2.021, 21.941], [4.61, 3.27, 23.525], [9.863, 9.669, 23.954], [9.859, 7.227, 23.907], [1.005, 7.447, 19.872], [9.861, 5.86, 22.433], [-0.165, 4.705, 18.549], [1.11, 3.272, 23.527], [6.363, 0.607, 22.423], [2.86, 5.86, 22.432], [9.975, 10.092, 18.47], [0.892, 0.996, 18.044], [1.651, 3.79, 18.948], [4.523, 8.747, 19.129], [7.999, 1.958, 19.819], [4.614, 6.948, 19.854], [1.102, 2.033, 19.801], [6.36, 4.418, 23.953], [6.433, 6.19, 20.336], [5.182, 10.258, 17.196], [0.922, 7.182, 14.809], [9.247, 1.253, 15.668], [9.86, 4.417, 23.955], [6.013, 4.096, 17.482], [2.859, 4.418, 23.955], [2.854, 4.859, 17.294], [6.826, 3.301, 19.114], [5.02, 1.348, 11.674], [0.224, 10.126, 13.433], [10.266, 6.926, 12.914], [2.57, 4.789, 15.032], [0.535, 4.605, 12.908], [7.454, 1.947, 13.814], [6.775, 7.855, 13.204], [7.197, 1.482, 11.775], [8.625, 8.029, 11.805], [3.149, 6.739, 14.13], [5.291, 7.575, 16.673], [9.665, 3.108, 19.486], [1.521, 8.953, 18.671], [7.071, 8.122, 18.383], [3.075, -0.02, 18.063], [1.46, 1.966, 15.13], [5.074, 7.748, 14.582], [8.462, 5.384, 15.786]]}, "notes_on_the_results": {"known_limit": "Where our DFT code holds a lanthanide's 4f shell in the core, it uses pslibrary's PAW files with an added f projector. That projector was set by agreement with VASP, so a repeat in VASP isn't wholly independent. "}, "run_times": ["melt and quench of 2 cells with the learned potential PET-MAD, 64 runs (164 atoms): 2,499 to 4,549 s each on 4 vCPUs (AMD EPYC, Intel Xeon).", "r²SCAN relaxation in our DFT code, 127 runs (164 atoms): 147 to 1,082 s each on 16 vCPUs (AMD EPYC, Intel Xeon).", "HSE06 single point in our DFT code, 4 runs (164 atoms): 562 to 1,181 s each on 16 vCPUs (AMD EPYC, Intel Xeon)."]}